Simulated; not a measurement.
{"formula": "P", "space_group": "P2/m", "property": "dielectric response", "method": {"name": "r²SCAN perturbation theory for the field, and r²SCAN+rVV10 finite displacements for the vibrations, at 0 K", "program": "dft", "known_error": "In our tests against measurements, in r²SCAN, electronic permittivities of main-group and closed-shell compounds were typically 4% too high (65 crystals), and static ones under 20 were 4% off (85, mostly measured at room temperature)."}, "notes": ["The indices and the reflectance, at normal incidence, hold well below the gap and above the vibrations, and the polarisability is by Clausius and Mossotti's relation. A single permittivity is a mean over directions, and the single index and the reflectance follow from the mean electronic permittivity. The principal indices are listed lowest first, and the birefringence is their spread.", "Tensors have x along a and y in the plane of a and b, and a Born tensor is that of the atom at its site's listed position, with a row for each direction of the field. An element's sites are numbered in the structure's order.", "The listed frequencies are harmonic, at Γ and transverse, with each degenerate set given once. Stability away from Γ wasn't calculated."], "caution": "Some of these results are doubtful; see the notes after them.", "values": {"static_permittivity": 13.5, "electronic_permittivity": 13.2, "ionic_permittivity": 0.3, "refractive_index": 3.63, "principal_refractive_indices": [3.005, 3.417, 4.343], "birefringence": 1.338, "reflectance_below_the_gap": 0.323, "electronic_polarisability_Å3_per_formula_unit": 3.87, "static_permittivity_tensor": [[18.4, 0, -3.5], [0, 11.7, 0], [-3.5, 0, 10.4]], "electronic_permittivity_tensor": [[17.7, 0, -3.1], [0, 11.7, 0], [-3.1, 0, 10.2]], "born_charges_e": [{"site": "P1", "mean": -0.06, "tensor": [[0.11, 0, 0.47], [0, -0.04, 0], [0.08, 0, -0.27]]}, {"site": "P2", "mean": 0.06, "tensor": [[-0.11, 0, -0.47], [0, 0.04, 0], [-0.08, 0, 0.27]]}], "infrared_active_frequencies_cm-1": [161, 432, 474], "permittivity_that_each_adds": [0.3, 0.0, 0.0], "other_optical_frequencies_cm-1": [197, 229, 351, 428, 442, 473], "highest_polar_longitudinal_frequency_cm-1": 474}, "measured": ["Measured on P (orthorhombic A17 black phosphorus, Cmce): highest zone-centre phonon 467 cm⁻¹ (Raman).", "Measured on P (white, I-43m): refractive index 2.093 (at 657 nm).", "Measured on P (white (yellow), I-43m): refractive index 2.144.", "Measured on P (black phosphorus, Cmce): size of the birefringence 0.245 (at 520 nm).", "Measured on P (yellow, I-43m): static permittivity 4.1 (298 K).", "Measured on P (phase not stated): static permittivity 4.1."], "structure": {"cell": {"a": 4.509, "b": 3.294, "c": 5.604, "beta": 103.94}, "sites": [["P", "2m", 0.0298, 0, 0.306], ["P", "2n", 0.3572, 0.5, 0.3055]], "relaxed_in": "r²SCAN+rVV10", "starting_structure": "a calculated one from the Alexandria database"}, "ground_state": {"method": "r²SCAN+rVV10", "program": "dft", "energy_above_hull_meV_per_atom": 14, "magnetic_order": "none"}, "notes_on_the_results": {"notes": ["Light that passes straight through the layers has indices of 3.417 and 4.093, which differ by 0.676. The least direct gap is only 0.36 eV in r²SCAN+rVV10, whose gaps are usually too narrow, so the electronic permittivity and the figures that grow with it may be too large. In our tests r²SCAN's ε∞ was 7% above measurement in GaAs, but 29% in Cu₂O, whose band edge has d states.", "For a field straight across the layers the static permittivity is 10.4. Of the 0.30 that the ions add to the mean permittivity, 0.30 comes from the vibration at 161 cm⁻¹ (kinetic energy 100% P). The polar vibrations' mean frequency, weighted by what each adds and taken over inverse squares, is 161 cm⁻¹.", "With so narrow a gap the electronic permittivity can be far off.", "The structure's symmetry forbids piezoelectricity.", "The remaining notes are on the crystal's structure and ground state.", "The crystal lies 14 meV per atom above another structure of this formula, in space group P2/c.", "In r²SCAN+rVV10, a gap as narrow as this crystal's is often half the real one, or less."]}, "run_times": {"this_property": ["r²SCAN+rVV10 finite-difference Γ-point phonons with their ground state (4 atoms, 480 k-points): 20 s on 16 vCPUs (Intel Xeon).", "r²SCAN DFPT permittivity and Born charges with their ground state (4 atoms, 480 k-points, further k-points of its own for the field's response): 50 s on 16 vCPUs (Intel Xeon).", "Together these used 19 vCPU-minutes."]}}